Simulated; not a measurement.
{"formula": "NiPdAuSn", "space_group": "F-43m", "property": "Bader charges", "method": {"name": "r²SCAN, with Bader's analysis of the density", "program": "our DFT code", "known_error": "In our tests on over 100 crystals, our DFT code's and VASP's mean charges of an element differed by 0.01 e in the median, and by about 0.3 e at most, in perchlorates, where our DFT code's match a calculation with all the electrons."}, "notes": ["A Bader charge is not an oxidation state: in a salt it's usually smaller, and in an alloy it also counts how the atoms share the space.", "Our own script averages the atoms' charges, and gives any maximum of the density on a bond between two like atoms of a non-metal or metalloid to those atoms.", "Electrons between the atoms, as in an electride, count as an atom's unless the density has a maximum there.", "The values leave out spin–orbit coupling."], "values": {"mean_charges_e": {"Ni": 0.05, "Pd": -0.31, "Au": -0.43, "Sn": 0.69}, "mean_basin_volumes_Å3": {"Ni": 12.3, "Pd": 15.9, "Au": 18.4, "Sn": 16.4}}, "structure": {"cell": {"a": 6.315}, "sites": [["Ni", "4a", 0, 0, 0], ["Pd", "4b", 0.5, 0.5, 0.5], ["Au", "4c", 0.25, 0.25, 0.25], ["Sn", "4d", 0.75, 0.75, 0.75]], "relaxed_in": "r²SCAN", "starting_structure": "a calculated one from the Open Quantum Materials Database"}, "ground_state": {"method": "r²SCAN", "program": "our DFT code", "energy_above_hull_meV_per_atom": 96, "magnetic_order": "none"}, "run_times": {"this_property": ["Our DFT code, r²SCAN single point with Bader charges (4 atoms, 15×15×15 k-mesh): 27 s on 4 vCPUs (Intel Xeon)."]}}